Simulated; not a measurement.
{"formula": "BaYAgSe3", "space_group": "Cmcm", "property": "point defect", "of": {"defect": "Mg on Y's site"}, "method": {"name": "r²SCAN+rVV10 supercell at one k-point, searched from several starting structures in PBEsol, corrected for its size, and set against HSE06's band edges", "program": "VASP 6.6.1, with our DFT code for the band edges and the permittivity, and pydefect 0.10.1 for the correction", "known_error": "Twenty-four acceptors' levels were 0.26 eV from measured ones on average, and mostly too deep; formation energies were 0.5 eV off for Schottky and Frenkel pairs, nearly all in halides, and a like calculation of neutral oxygen vacancies was 0.8 eV off."}, "notes": ["Charges from +1 to −1 were calculated, in a supercell of 48 atoms whose images lie 9.5 Å apart. There, at one mean-value k-point, away from Γ, VASP relaxed six defect structures with PBEsol, and then, with r²SCAN+rVV10, the best at each charge that the defect held. A relaxation stops, often at its first step in the second functional, once it is predicted to gain under 4 meV more in the first or 8 meV in the second, and that gain is counted. One that runs out of steps may have up to 50 meV left. The size correction (after Kumagai and Oba) uses a static permittivity of 12.8 to 16.5 by axis.", "Only the nearest neighbours are listed, so longer bonds may be left out.", "The remaining notes are on the crystal's structure and ground state.", "r²SCAN+rVV10 puts Cu's and Ag's filled d levels too high, so such a compound's gap is typically 0.6 to 1.1 eV too narrow, and can close."], "values": {"host_band_gap_eV": 2.07, "stable_charges": [0, -1], "transition_levels": [{"charges": "0/-1", "above_valence_band_eV": 0.03, "below_conduction_band_eV": 2.04, "kind": "shallow acceptor"}], "formation_energy_with_fermi_level_at_valence_band_top_eV": {"0": 1.1, "-1": 1.13}, "formation_energy_with_fermi_level_in_mid_gap_eV": 0.09, "growth_for_these_energies": {"favours_the_defect": "most", "chemical_potentials_from_elements_at_0_K_eV": {"Mg": -2.82, "Y": -5.68}, "in_equilibrium_with": ["solid BaSe₃ from the Materials Project", "solid MgSe from the Materials Project", "solid BaAg₂Se₂ (structure by analogy)", "solid Ba₂MgSe₃ (structure by analogy)"]}}, "structure": {"cell": {"a": 4.253, "b": 14.098, "c": 10.678}, "sites": [["Ag", "4c", 0, 0.4682, 0.25], ["Ba", "4c", 0, 0.7503, 0.25], ["Y", "4a", 0, 0, 0], ["Se", "4c", 0, 0.0787, 0.25], ["Se", "8f", 0, 0.3629, 0.0494]], "relaxed_in": "r²SCAN+rVV10", "starting_structure": "a measured one from the Crystallography Open Database"}, "ground_state": {"method": "r²SCAN+rVV10", "program": "our DFT code", "energy_above_hull_meV_per_atom": 0, "magnetic_order": "none"}, "notes_on_the_results": {"notes": ["Aligned by the mean electrostatic potential, HSE06's valence-band top lies 0.32 eV below r²SCAN+rVV10's, and its conduction-band bottom 0.15 eV above r²SCAN+rVV10's, whose gap is 1.60 eV with the supercell's settings. Unless it is said below, a deep level stays put while those edges move, so its depth changes by that edge's shift.", "The level (0/−1) is shallow: no deeper state of its hole was found by a search that began in PBEsol, and a hydrogen-like model with a calculated band mass of 0.52 free-electron masses binds it by roughly 0.031 eV.", "At a charge of −1, it has 6 Se at 2.80 to 2.92 Å and 4 Ag at 3.49 Å, where Y had 6 Se at 2.89 to 2.92 Å and 4 Ag at 3.44 Å.", "With the Fermi level less than 0.94 eV below the conduction-band bottom its energy is below zero, so it would form until it had pushed the Fermi level back."]}, "run_times": {"this_property": ["Our DFT code, r²SCAN single point, 2 runs (12 atoms): 15 s (48 k-points) and 25 s (144 k-points) on 4 vCPUs (AMD EPYC).", "Our DFT code, r²SCAN single point with band energies (12 atoms, 48 k-points, bands at 52 k-points): 10 s on 16 vCPUs (AMD EPYC).", "Our DFT code, r²SCAN single point with band energies, 2 runs (12 atoms): 11 s (48 k-points, bands at 8 k-points) and 13 s (81 k-points, bands at 4 k-points) on 4 vCPUs (AMD EPYC).", "Our DFT code, HSE06 single point (12 atoms, 48 k-points): 1.8 min on 16 vCPUs (AMD EPYC).", "Our DFT code, r²SCAN DFPT Γ-point phonons, permittivity and Born charges with their ground state (12 atoms, 81 k-points, further k-points of its own for the field's response): 76 s on 16 vCPUs (AMD EPYC).", "pydefect, finite-size charge corrections, 6 runs: 2 s each on 4 vCPUs, summing to 12 s.", "Its runs, timed or not, include those on the perfect crystal, and any on an element, but not those behind its hull of competing phases."]}}